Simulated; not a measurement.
{"formula": "YTe3", "space_group": "Cmcm", "property": "Seebeck coefficient against doping and temperature", "of": {"carriers": "electrons"}, "method": {"name": "Boltzmann equation at a constant relaxation time, on r²SCAN's bands with spin–orbit coupling and without rVV10", "program": "The DFT code and BoltzTraP2 26.3.1", "known_error": "In our tests on six undoped semimetals at 300 K, it had the wrong sign in four, and missed the measured coefficients by 9 to 177 μV/K. In later tests with the DFT code on ScAs and WSi₂, whose bands overlap by over 1 eV, it had the right signs, and missed their small coefficients by up to 7 μV/K. Our only test on a doped crystal whose bands overlap by over 0.1 eV in r²SCAN was Cu₃SbSe₄, which is really a semiconductor, and there it missed measured coefficients by up to 340 μV/K."}, "notes": ["Each mass is that of one parabolic band with as many electrons and the same conductivity or Seebeck coefficient. Those are of the electrons alone, and count the undoped crystal's own among them.", "While one sign of carrier conducts, the coefficient depends on how the relaxation time changes with energy, and not on its length. The second set of values has scattering in proportion to the density of states, which in doped crystals missed measurements by more, nearly always falling short, and sometimes had the wrong sign. Among undoped semimetals it had the measured sign in CoSi, NbP, NbAs, TaAs and ScAs, but on r²SCAN's bands not in Fe₂VAl.", "Doping only moves the Fermi level in the static crystal's bands, which is crude at 10²¹ per cm³. Phonon drag and polarons are left out, and whether the crystal can be so doped or so heated isn't calculated."], "caution": "Some of these results are doubtful; see the notes after them.", "structure": {"cell": {"a": 4.271, "b": 25.746, "c": 4.363}, "sites": [["Y", "4c", 0, 0.1702, 0.25], ["Te", "4c", 0, 0.2942, 0.25], ["Te", "4c", 0, 0.5726, 0.25], ["Te", "4c", 0, 0.9272, 0.25]], "relaxed_in": "r²SCAN+rVV10", "starting_structure": "a calculated one from the Materials Project"}, "values": {"seebeck_coefficient_microvolt_per_K": null}, "ground_state": {"method": "r²SCAN+rVV10", "program": "dft", "energy_above_hull_meV_per_atom": 0, "magnetic_order": "none"}, "notes_on_the_results": {"notes": ["The interpolation puts a band edge 64 meV beyond every calculated level, which is more than our check allows. So the figures are only a guide, and aren't counted as this crystal's values.", "The undoped crystal's own electrons and holes change the coefficient by 10 μV/K or more up to 10²¹ per cm³ at 300 K, up to 10²¹ at 600 K and up to 10²¹ at 900 K, and the second set's often at heavier doping and lower temperature too. Those values hang on the overlap, and on giving electrons and holes the same relaxation time. r²SCAN can close a real gap.", "The bands have an overlap of 4.14 eV, against an overlap of 4.25 eV without spin–orbit coupling. A narrow gap or an overlap can change much with the method, and these results with it.", "Within 0.3 eV of their bottom, the conduction bands have minima at a point near k = (0.5, 0, 0) (2 valleys), at the zone-boundary point k = (0, 0, 0.5) (one valley, 0.11 eV higher) and at a point near k = (0, 0.33, 0.5) (2 valleys, 0.13 eV higher). Here k is in the reciprocal axes of the conventional cell. Valleys with a barrier of under 15 meV between them count as one.", "BoltzTraP2 interpolated the bands from 801 k-points that symmetry leaves distinct, and misses further points in and around the overlap by about 8 meV.", "If the real crystal has a gap, even HSE06 may leave it too narrow or closed, since the structure was relaxed without one, which can move the bonds that set it.", "The undoped values hang on the overlap, and the coefficient above all on the assumption that electrons and holes have the same relaxation time.", "The values without an axis are for grains of all orientations side by side. It can conduct under 5% as well along b as it does at best, so the coefficient there is of little use, and a few carriers of the other sign can set it.", "The highest power factor is sought among the dopings of 10¹⁷ to 10²¹ per cm³ that give the coefficient the carriers' own sign, and leave the Fermi level within 0.5 eV of the overlap. At 300, 600 and 900 K it is still rising at one of those limits. At 300, 600 and 900 K its coefficient is under 100 μV/K in size, so the carriers' own conduction of heat would leave a poor thermoelectric."]}, "run_times": {"this_property": ["r²SCAN single point, 2 runs (8 atoms): 6 s (60 k-points) and 20 s (480 k-points) on 4 vCPUs (AMD EPYC).", "r²SCAN single point with band energies (8 atoms, 243 k-points, bands at 177 k-points): 10 s on 16 vCPUs (AMD EPYC).", "r²SCAN+SOC single point with band energies, 4 runs (8 atoms, 240 k-points): from 25 s (bands at 50 k-points) to 78 s (bands at 268 k-points) on 16 vCPUs (AMD EPYC), summing to 3.9 min.", "BoltzTraP2, band interpolation and Boltzmann transport (8 atoms, 20 bands, 801 irreducible k-points): 41 s on 4 vCPUs (Intel Xeon).", "BoltzTraP2, band interpolation and search for valleys (8 atoms, 20 bands, 801 irreducible k-points): 28 s on 4 vCPUs (Intel Xeon).", "Together these used 72 vCPU-minutes."]}}